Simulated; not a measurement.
{"formula": "CaPt2Ga2", "space_group": "I4/mmm", "property": "plasma frequency and Fermi velocity", "method": {"name": "r²SCAN", "program": "The DFT code and BoltzTraP2 26.3.1", "known_error": "In our tests on 28 metals, its plasma frequencies missed the measured ones by 13% in the median and were mostly too high, most of all in the magnets Fe and FeSn, at 1.7 and 2.6 times the measured."}, "notes": ["BoltzTraP2 interpolated the bands from 210 irreducible k-points. The sums over the Fermi surface are at 300 K, without spin–orbit coupling. The plasma frequency is Drude's, unscreened. All electrons are taken to have one mean free path λ, which isn't calculated. Correlations that make electrons heavier are left out."], "values": {"plasma_frequency_eV": 4.67, "rms_fermi_velocity_1e5_m_per_s": 6.79, "resistivity_times_mean_free_path_1e-16_ohm_m2": 16.2, "lowest_plasma_frequency_eV": 4.17, "highest_plasma_frequency_eV": 5.53, "resistivity_times_mean_free_path_along_best_axis_1e-16_ohm_m2": 13.0, "resistivity_times_mean_free_path_along_worst_axis_1e-16_ohm_m2": 18.4}, "structure": {"cell": {"a": 4.125, "c": 10.803}, "sites": [["Ca", "2a", 0, 0, 0], ["Pt", "4d", 0, 0.5, 0.25], ["Ga", "4e", 0, 0, 0.3825]], "relaxed_in": "r²SCAN", "starting_structure": "a calculated one from the Open Quantum Materials Database"}, "ground_state": {"method": "r²SCAN", "program": "dft", "energy_above_hull_meV_per_atom": 66, "magnetic_order": "none"}, "notes_on_the_results": {"notes": ["The plasma frequency is 4.17 eV in the ab plane and 5.53 along c, with a root mean square of 4.67. On their own k-mesh, these sums have 0.33 states per eV and atom at the Fermi level.", "The resistivity times λ is 18.4 × 10⁻¹⁶ Ω m² in the ab plane and 13.0 along c, with a harmonic mean of 16.2.", "The remaining notes are on the crystal's structure and ground state.", "The crystal lies 66 meV per atom above another structure of this formula, one from OQMD in space group P4/nmm."]}, "run_times": {"this_property": ["r²SCAN single point with band energies, 3 runs (5 atoms, 512 k-points): from 13 s (bands at 89 k-points) to 25 s (bands at 320 k-points) on 4 vCPUs (Intel Xeon), summing to 58 s.", "BoltzTraP2, band interpolation and Boltzmann transport, 2 runs (5 atoms, 5 bands): 9 s (89 irreducible k-points) and 10 s (210 irreducible k-points) on 4 vCPUs (AMD EPYC).", "Together these used 5.1 vCPU-minutes."]}}